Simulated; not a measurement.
{"series": "A molecule breaks one of a surface atom's bonds (the proton's relay: none; the surface: amorphous Si₃N₄ with 4.3 NH₂ and 4.3 NH per nm²; the site: 2; the bond: to *N (a back bond); the atom's end groups: (NH₂); the atom's bonds to the solid: 3)", "what_changes": "the etchant", "about": "These values are gathered from the members' own records, and the series may have further members that aren't given here. A pair of members is compared in the methods that have both. The methods disagree on it if two put it in opposite orders, each by more than any stated margin, and it's otherwise too close to tell if one is within that margin. Signs are counted likewise. A percentage is null where the mean size is within the margin. Agreement between methods doesn't show that they're right.", "quantities": [{"quantity": "the barrier from the lowest earlier minimum on the surface to the saddle, in eV", "methods_and_checks": ["Plane-wave PAW DFT on slabs in VASP 6.6.1, with no zero-point terms. A learned potential proposed the structures, r²SCAN+rVV10 converged them, and any other method is a single point on those. Where 17 saddles from the same search were set against experiments, mostly for small molecules on silicon and metals, r²SCAN+rVV10's energy from the gas was off by 0.38 eV on average (70% of their mean size), and too low in 16. Against seven measured activation energies of eliminations from silanes, halodisilanes and germanes in the gas, r²SCAN+rVV10 with zero-point terms was off by 0.18 eV on average (8%), and missed our mark on the changes between like reactions (0.28 eV off, or about 100% of their mean size). On those molecules ωB97M-V (7%) and CCSD(T) (5%) met our marks. The highest step of one atom's removal didn't predict the measured activation energies of eight whole etches of Si and SiO₂, and missed our mark. Three of those, all by halogens or their atoms, had a stage for which no path to a stable product was found, and the other five were off by 0.8 eV on average (about 80%). These checks, and any counts of repeated searches, are from calculations in our DFT code, another code. The quickest 26 of 28 steps that were searched afresh in both codes had the same sort of outcome, though in one a search found only a part of the path. Their r²SCAN+rVV10 barriers and other energies differed by a mean 0.018 eV (under 2%), and by at most 0.05 eV but for two reaction energies (0.13 and 0.28 eV), whose searches probably found different products. The other 2 weren't compared. RPBE has no dispersion term, so can put a state that dispersion binds, as it does a large adsorbed molecule, far too high. The methods' agreement is therefore also counted without it."], "members": [{"member": "HCl", "note": "No path was found."}, {"member": "HF", "note": "Its own record lists a doubt.", "r²SCAN+rVV10": 1.26, "HSE06-D3(BJ)": 1.42, "rev-vdW-DF2": 1.35, "RPBE": 1.6}, {"member": "H₂O", "note": "Its own record lists a doubt.", "r²SCAN+rVV10": 1.45, "HSE06-D3(BJ)": 1.57, "rev-vdW-DF2": 1.42, "RPBE": 1.56}], "agreement": {"margin": 0.03, "all methods but RPBE": {"on_each_member's_sign": {"agree": 2, "disagree": 0}, "on_each_pair's_order": {"agree": 1, "disagree": 0}}, "all methods": {"on_each_member's_sign": {"agree": 2, "disagree": 0}, "on_each_pair's_order": {"agree": 0, "disagree": 1}}, "HSE06-D3(BJ) against r²SCAN+rVV10": {"on_each_member's_sign": {"agree": 2, "disagree": 0}, "on_each_pair's_order": {"agree": 1, "disagree": 0}, "mean_difference": 0.14, "mean_absolute_difference_as_percent_of_the_mean_size": 10.3, "mean_absolute_difference_in_changes_between_members_as_percent_of_their_mean_size": 21.1}, "rev-vdW-DF2 against r²SCAN+rVV10": {"on_each_member's_sign": {"agree": 2, "disagree": 0}, "on_each_pair's_order": {"agree": 1, "disagree": 0}, "mean_difference": 0.03, "mean_absolute_difference_as_percent_of_the_mean_size": 4.4, "mean_absolute_difference_in_changes_between_members_as_percent_of_their_mean_size": 63.2}, "RPBE against r²SCAN+rVV10": {"on_each_member's_sign": {"agree": 2, "disagree": 0}, "on_each_pair's_order": {"agree": 0, "disagree": 1}, "mean_difference": 0.225, "mean_absolute_difference_as_percent_of_the_mean_size": 16.6, "mean_absolute_difference_in_changes_between_members_as_percent_of_their_mean_size": 121.1}}}, {"quantity": "the largest rise on the whole way from the reactants to the products, any desorption included, in eV", "methods_and_checks": ["Plane-wave PAW DFT on slabs in VASP 6.6.1, with no zero-point terms. A learned potential proposed the structures, r²SCAN+rVV10 converged them, and any other method is a single point on those. Where 17 saddles from the same search were set against experiments, mostly for small molecules on silicon and metals, r²SCAN+rVV10's energy from the gas was off by 0.38 eV on average (70% of their mean size), and too low in 16. Against seven measured activation energies of eliminations from silanes, halodisilanes and germanes in the gas, r²SCAN+rVV10 with zero-point terms was off by 0.18 eV on average (8%), and missed our mark on the changes between like reactions (0.28 eV off, or about 100% of their mean size). On those molecules ωB97M-V (7%) and CCSD(T) (5%) met our marks. The highest step of one atom's removal didn't predict the measured activation energies of eight whole etches of Si and SiO₂, and missed our mark. Three of those, all by halogens or their atoms, had a stage for which no path to a stable product was found, and the other five were off by 0.8 eV on average (about 80%). These checks, and any counts of repeated searches, are from calculations in our DFT code, another code. The quickest 26 of 28 steps that were searched afresh in both codes had the same sort of outcome, though in one a search found only a part of the path. Their r²SCAN+rVV10 barriers and other energies differed by a mean 0.018 eV (under 2%), and by at most 0.05 eV but for two reaction energies (0.13 and 0.28 eV), whose searches probably found different products. The other 2 weren't compared. RPBE has no dispersion term, so can put a state that dispersion binds, as it does a large adsorbed molecule, far too high. The methods' agreement is therefore also counted without it."], "members": [{"member": "HCl", "note": "No path was found."}, {"member": "HF", "note": "Its own record lists a doubt.", "r²SCAN+rVV10": 1.26, "HSE06-D3(BJ)": 1.42, "rev-vdW-DF2": 1.35, "RPBE": 1.6}, {"member": "H₂O", "note": "Its own record lists a doubt.", "r²SCAN+rVV10": 1.45, "HSE06-D3(BJ)": 1.57, "rev-vdW-DF2": 1.42, "RPBE": 1.56}], "agreement": {"margin": 0.03, "all methods but RPBE": {"on_each_member's_sign": {"agree": 2, "disagree": 0}, "on_each_pair's_order": {"agree": 1, "disagree": 0}}, "all methods": {"on_each_member's_sign": {"agree": 2, "disagree": 0}, "on_each_pair's_order": {"agree": 0, "disagree": 1}}, "HSE06-D3(BJ) against r²SCAN+rVV10": {"on_each_member's_sign": {"agree": 2, "disagree": 0}, "on_each_pair's_order": {"agree": 1, "disagree": 0}, "mean_difference": 0.14, "mean_absolute_difference_as_percent_of_the_mean_size": 10.3, "mean_absolute_difference_in_changes_between_members_as_percent_of_their_mean_size": 21.1}, "rev-vdW-DF2 against r²SCAN+rVV10": {"on_each_member's_sign": {"agree": 2, "disagree": 0}, "on_each_pair's_order": {"agree": 1, "disagree": 0}, "mean_difference": 0.03, "mean_absolute_difference_as_percent_of_the_mean_size": 4.4, "mean_absolute_difference_in_changes_between_members_as_percent_of_their_mean_size": 63.2}, "RPBE against r²SCAN+rVV10": {"on_each_member's_sign": {"agree": 2, "disagree": 0}, "on_each_pair's_order": {"agree": 0, "disagree": 1}, "mean_difference": 0.225, "mean_absolute_difference_as_percent_of_the_mean_size": 16.6, "mean_absolute_difference_in_changes_between_members_as_percent_of_their_mean_size": 121.1}}}, {"quantity": "the saddle's energy from the gas, in eV", "methods_and_checks": ["Plane-wave PAW DFT on slabs in VASP 6.6.1, with no zero-point terms. A learned potential proposed the structures, r²SCAN+rVV10 converged them, and any other method is a single point on those. Where 17 saddles from the same search were set against experiments, mostly for small molecules on silicon and metals, r²SCAN+rVV10's energy from the gas was off by 0.38 eV on average (70% of their mean size), and too low in 16. Against seven measured activation energies of eliminations from silanes, halodisilanes and germanes in the gas, r²SCAN+rVV10 with zero-point terms was off by 0.18 eV on average (8%), and missed our mark on the changes between like reactions (0.28 eV off, or about 100% of their mean size). On those molecules ωB97M-V (7%) and CCSD(T) (5%) met our marks. The highest step of one atom's removal didn't predict the measured activation energies of eight whole etches of Si and SiO₂, and missed our mark. Three of those, all by halogens or their atoms, had a stage for which no path to a stable product was found, and the other five were off by 0.8 eV on average (about 80%). These checks, and any counts of repeated searches, are from calculations in our DFT code, another code. The quickest 26 of 28 steps that were searched afresh in both codes had the same sort of outcome, though in one a search found only a part of the path. Their r²SCAN+rVV10 barriers and other energies differed by a mean 0.018 eV (under 2%), and by at most 0.05 eV but for two reaction energies (0.13 and 0.28 eV), whose searches probably found different products. The other 2 weren't compared. RPBE has no dispersion term, so can put a state that dispersion binds, as it does a large adsorbed molecule, far too high. The methods' agreement is therefore also counted without it."], "members": [{"member": "HCl", "note": "No path was found."}, {"member": "HF", "note": "Its own record lists a doubt.", "r²SCAN+rVV10": 0.32, "HSE06-D3(BJ)": 0.53, "rev-vdW-DF2": 0.46, "RPBE": 1.05}, {"member": "H₂O", "note": "Its own record lists a doubt.", "r²SCAN+rVV10": 0.72, "HSE06-D3(BJ)": 0.89, "rev-vdW-DF2": 0.76, "RPBE": 1.37}], "agreement": {"margin": 0.03, "all methods but RPBE": {"on_each_member's_sign": {"agree": 2, "disagree": 0}, "on_each_pair's_order": {"agree": 1, "disagree": 0}}, "all methods": {"on_each_member's_sign": {"agree": 2, "disagree": 0}, "on_each_pair's_order": {"agree": 1, "disagree": 0}}, "HSE06-D3(BJ) against r²SCAN+rVV10": {"on_each_member's_sign": {"agree": 2, "disagree": 0}, "on_each_pair's_order": {"agree": 1, "disagree": 0}, "mean_difference": 0.19, "mean_absolute_difference_as_percent_of_the_mean_size": 36.5, "mean_absolute_difference_in_changes_between_members_as_percent_of_their_mean_size": 10.0}, "rev-vdW-DF2 against r²SCAN+rVV10": {"on_each_member's_sign": {"agree": 2, "disagree": 0}, "on_each_pair's_order": {"agree": 1, "disagree": 0}, "mean_difference": 0.09, "mean_absolute_difference_as_percent_of_the_mean_size": 17.3, "mean_absolute_difference_in_changes_between_members_as_percent_of_their_mean_size": 25.0}, "RPBE against r²SCAN+rVV10": {"on_each_member's_sign": {"agree": 2, "disagree": 0}, "on_each_pair's_order": {"agree": 1, "disagree": 0}, "mean_difference": 0.69, "mean_absolute_difference_as_percent_of_the_mean_size": 132.7, "mean_absolute_difference_in_changes_between_members_as_percent_of_their_mean_size": 20.0}}}, {"quantity": "the reaction energy, in eV", "methods_and_checks": ["Plane-wave PAW DFT on slabs in VASP 6.6.1, with no zero-point terms. A learned potential proposed the structures, r²SCAN+rVV10 converged them, and any other method is a single point on those. Where 17 saddles from the same search were set against experiments, mostly for small molecules on silicon and metals, r²SCAN+rVV10's energy from the gas was off by 0.38 eV on average (70% of their mean size), and too low in 16. Against seven measured activation energies of eliminations from silanes, halodisilanes and germanes in the gas, r²SCAN+rVV10 with zero-point terms was off by 0.18 eV on average (8%), and missed our mark on the changes between like reactions (0.28 eV off, or about 100% of their mean size). On those molecules ωB97M-V (7%) and CCSD(T) (5%) met our marks. The highest step of one atom's removal didn't predict the measured activation energies of eight whole etches of Si and SiO₂, and missed our mark. Three of those, all by halogens or their atoms, had a stage for which no path to a stable product was found, and the other five were off by 0.8 eV on average (about 80%). These checks, and any counts of repeated searches, are from calculations in our DFT code, another code. The quickest 26 of 28 steps that were searched afresh in both codes had the same sort of outcome, though in one a search found only a part of the path. Their r²SCAN+rVV10 barriers and other energies differed by a mean 0.018 eV (under 2%), and by at most 0.05 eV but for two reaction energies (0.13 and 0.28 eV), whose searches probably found different products. The other 2 weren't compared. RPBE has no dispersion term, so can put a state that dispersion binds, as it does a large adsorbed molecule, far too high. The methods' agreement is therefore also counted without it."], "members": [{"member": "HCl", "note": "Its own record lists a doubt.", "r²SCAN+rVV10": -1.81, "HSE06-D3(BJ)": -1.81, "rev-vdW-DF2": -1.54, "RPBE": -1.2}, {"member": "HF", "note": "Its own record lists a doubt.", "r²SCAN+rVV10": -2.28, "HSE06-D3(BJ)": -2.14, "rev-vdW-DF2": -1.92, "RPBE": -1.75}, {"member": "H₂O", "note": "Its own record lists a doubt.", "r²SCAN+rVV10": -2.01, "HSE06-D3(BJ)": -1.9, "rev-vdW-DF2": -1.71, "RPBE": -1.42}], "agreement": {"margin": 0.03, "all methods but RPBE": {"on_each_member's_sign": {"agree": 3, "disagree": 0}, "on_each_pair's_order": {"agree": 3, "disagree": 0}}, "all methods": {"on_each_member's_sign": {"agree": 3, "disagree": 0}, "on_each_pair's_order": {"agree": 3, "disagree": 0}}, "HSE06-D3(BJ) against r²SCAN+rVV10": {"on_each_member's_sign": {"agree": 3, "disagree": 0}, "on_each_pair's_order": {"agree": 3, "disagree": 0}, "mean_difference": 0.0833, "mean_absolute_difference_as_percent_of_the_mean_size": 4.1, "mean_absolute_difference_in_changes_between_members_as_percent_of_their_mean_size": 29.8}, "rev-vdW-DF2 against r²SCAN+rVV10": {"on_each_member's_sign": {"agree": 3, "disagree": 0}, "on_each_pair's_order": {"agree": 3, "disagree": 0}, "mean_difference": 0.31, "mean_absolute_difference_as_percent_of_the_mean_size": 15.2, "mean_absolute_difference_in_changes_between_members_as_percent_of_their_mean_size": 19.1}, "RPBE against r²SCAN+rVV10": {"on_each_member's_sign": {"agree": 3, "disagree": 0}, "on_each_pair's_order": {"agree": 3, "disagree": 0}, "mean_difference": 0.577, "mean_absolute_difference_as_percent_of_the_mean_size": 28.4, "mean_absolute_difference_in_changes_between_members_as_percent_of_their_mean_size": 17.0}}}, {"quantity": "the adsorption energy, in eV", "methods_and_checks": ["Plane-wave PAW DFT on slabs in VASP 6.6.1, with no zero-point terms. A learned potential proposed the structures, r²SCAN+rVV10 converged them, and any other method is a single point on those. Where 17 saddles from the same search were set against experiments, mostly for small molecules on silicon and metals, r²SCAN+rVV10's energy from the gas was off by 0.38 eV on average (70% of their mean size), and too low in 16. Against seven measured activation energies of eliminations from silanes, halodisilanes and germanes in the gas, r²SCAN+rVV10 with zero-point terms was off by 0.18 eV on average (8%), and missed our mark on the changes between like reactions (0.28 eV off, or about 100% of their mean size). On those molecules ωB97M-V (7%) and CCSD(T) (5%) met our marks. The highest step of one atom's removal didn't predict the measured activation energies of eight whole etches of Si and SiO₂, and missed our mark. Three of those, all by halogens or their atoms, had a stage for which no path to a stable product was found, and the other five were off by 0.8 eV on average (about 80%). These checks, and any counts of repeated searches, are from calculations in our DFT code, another code. The quickest 26 of 28 steps that were searched afresh in both codes had the same sort of outcome, though in one a search found only a part of the path. Their r²SCAN+rVV10 barriers and other energies differed by a mean 0.018 eV (under 2%), and by at most 0.05 eV but for two reaction energies (0.13 and 0.28 eV), whose searches probably found different products. The other 2 weren't compared. RPBE has no dispersion term, so can put a state that dispersion binds, as it does a large adsorbed molecule, far too high. The methods' agreement is therefore also counted without it."], "members": [{"member": "HF", "note": "Its own record lists a doubt.", "r²SCAN+rVV10": -0.95, "HSE06-D3(BJ)": -0.89, "rev-vdW-DF2": -0.89, "RPBE": -0.55}, {"member": "H₂O", "note": "Its own record lists a doubt.", "r²SCAN+rVV10": -0.72, "HSE06-D3(BJ)": -0.68, "rev-vdW-DF2": -0.66, "RPBE": -0.19}], "agreement": {"margin": 0.03, "all methods but RPBE": {"on_each_member's_sign": {"agree": 2, "disagree": 0}, "on_each_pair's_order": {"agree": 1, "disagree": 0}}, "all methods": {"on_each_member's_sign": {"agree": 2, "disagree": 0}, "on_each_pair's_order": {"agree": 1, "disagree": 0}}, "HSE06-D3(BJ) against r²SCAN+rVV10": {"on_each_member's_sign": {"agree": 2, "disagree": 0}, "on_each_pair's_order": {"agree": 1, "disagree": 0}, "mean_difference": 0.05, "mean_absolute_difference_as_percent_of_the_mean_size": 6.0, "mean_absolute_difference_in_changes_between_members_as_percent_of_their_mean_size": 8.7}, "rev-vdW-DF2 against r²SCAN+rVV10": {"on_each_member's_sign": {"agree": 2, "disagree": 0}, "on_each_pair's_order": {"agree": 1, "disagree": 0}, "mean_difference": 0.06, "mean_absolute_difference_as_percent_of_the_mean_size": 7.2, "mean_absolute_difference_in_changes_between_members_as_percent_of_their_mean_size": 0.0}, "RPBE against r²SCAN+rVV10": {"on_each_member's_sign": {"agree": 2, "disagree": 0}, "on_each_pair's_order": {"agree": 1, "disagree": 0}, "mean_difference": 0.465, "mean_absolute_difference_as_percent_of_the_mean_size": 55.7, "mean_absolute_difference_in_changes_between_members_as_percent_of_their_mean_size": 56.5}}}]}